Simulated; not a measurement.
{"formula": "C16H10O10Zn2", "space_group": "P-1", "property": "band gap under pressure", "method": {"name": "r²SCAN+rVV10, from cells of slightly less and more volume with the shape and atoms relaxed, at 0 K", "program": "dft", "known_error": "In our tests of r²SCAN on nine mostly stiff crystals without moments, the gap's dE/d ln V was on average 1.0 eV from the measured one and its dE/dP 7 meV per GPa, though a soft crystal's error per GPa can be many times that."}, "notes": ["Its molecules, chains or layers are only weakly bound to one another, so the modulus, and any slope per GPa, is rough.", "The remaining notes are on the crystal's structure and ground state.", "The gap in r²SCAN+rVV10 is typically 20 to 30% too narrow, by our tests."], "structure": {"cell": {"a": 4.753, "b": 6.597, "c": 11.752, "alpha": 83.16, "beta": 86.19, "gamma": 85.34}, "sites": [["Zn", "2i", 0.0562, 0.2578, 0.1378], ["H", "2i", 0.0635, 0.7904, 0.0626], ["H", "2i", 0.1223, 0.1563, 0.4678], ["H", "2i", 0.1426, 0.7002, 0.6348], ["H", "2i", 0.2811, 0.2008, 0.9397], ["H", "2i", 0.4397, 0.9751, 0.6071], ["C", "2i", 0.0995, 0.4442, 0.5404], ["C", "2i", 0.1924, 0.2387, 0.5338], ["C", "2i", 0.2028, 0.5404, 0.6273], ["C", "2i", 0.3529, 0.8939, 0.2135], ["C", "2i", 0.375, 0.1352, 0.6117], ["C", "2i", 0.3839, 0.4373, 0.7062], ["C", "2i", 0.4721, 0.2309, 0.6992], ["C", "2i", 0.498, 0.4414, 0.2114], ["O", "2i", 0.0967, 0.2585, 0.9722], ["O", "2i", 0.1736, 0.0287, 0.25], ["O", "2i", 0.2376, 0.4748, 0.1965], ["O", "2i", 0.352, 0.6973, 0.8348], ["O", "2i", 0.3928, 0.8675, 0.1093]], "relaxed_in": "r²SCAN+rVV10", "starting_structure": "a measured one from the Crystallography Open Database"}, "values": {"gap_slope_with_pressure_meV_per_GPa": -91.7, "gap_slope_with_log_volume_eV": 1.98, "least_direct_gap_slope_with_log_volume_eV": 2.03, "hydrostatic_bulk_modulus_GPa": 21.6}, "ground_state": {"method": "r²SCAN+rVV10", "program": "dft", "energy_above_hull_meV_per_atom": 158, "band_gap_eV": 2.85, "magnetic_order": "none"}, "notes_on_the_results": {"notes": ["With 2% less and more volume (steps of 0.02 in ln V), and the shape and atoms relaxed, the pressure changes by +0.47 and −0.39 GPa, which is a bulk modulus of 21.6 GPa. Each 1% of volume changes a by 0.10%, b by 0.41% and c by 0.44%, and the angles too.", "The r²SCAN+rVV10 gap changes by −41 meV when squeezed and by +39 meV when stretched, so dE/d ln V is 1.98 eV and dE/dP is −91.7 meV per GPa.", "The least direct gap changes by −42 meV when squeezed and by +39 meV when stretched, so its dE/d ln V is 2.03 eV and its dE/dP is −93.9 meV per GPa.", "The remaining notes are on the crystal's structure and ground state.", "Its volume ends 6% smaller than in the measured structure from which it began. The calculation leaves out thermal and zero-point expansion."]}, "run_times": {"this_property": ["r²SCAN+rVV10 relaxation in a fixed cell, 11 runs (38 atoms, 120 k-points): from 13 s (1 step) to 68 s (8 steps) on 16 vCPUs (AMD EPYC), summing to 8.0 min.", "r²SCAN+rVV10 single point with band energies, 3 runs (38 atoms, 30 k-points, bands at 42 k-points): 9 to 11 s each on 16 vCPUs (AMD EPYC), summing to 30 s.", "Together these used 2.3 vCPU-hours."]}}